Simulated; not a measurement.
{"formula": "C16H32In2N4", "space_group": "P-1", "property": "relaxed structure and formation energy", "method": {"name": "r²SCAN+rVV10", "program": "dft", "known_error": "On molecular and organic crystals with hydrogen in our tests, none with a Hubbard U, it put 14 formation energies 0.1 eV per atom below their measured enthalpies, and made volumes 5% too small, on average. Its competing phases and elements may have used any of our builds. Put on one zero, their energies agreed within 0.13 meV per atom in nine of ten, but about one magnetic run in fifty ended in another state."}, "notes": ["DFT took every step of the relaxation. No distortion of lower symmetry was looked for, except any that an order of spins or orbitals brings, so the crystal may be unstable against one.", "The hull is built from a list of measured and predicted phases of these elements, in the same method. Most of those were relaxed by a learned potential and then loosely by DFT, which in a few left the potential's cell as it was.", "The formation energy leaves out zero-point energy, which matters with so much hydrogen.", "The cohesive energy is relative to free atoms, and not to free molecules.", "An organic compound can lie far above the hull and still keep, since its bonds change only over high barriers.", "The groups are judged by their atoms' distances, and leave out bonds to metals.", "A label such as N1 counts that element's sites, in the structure's order.", "Our list of phases has no other structure of this formula, so none was compared.", "In a crystal of molecules, the gap in r²SCAN+rVV10 was typically 35 to 45% narrower than by G₀W₀ in our tests."], "structure": {"cell": {"a": 5.505, "b": 8.05, "c": 11.516, "alpha": 85.32, "beta": 85.27, "gamma": 76.55}, "sites": [["N", "2i", 0.0023, 0.2118, 0.2808], ["N", "2i", 0.2035, 0.1084, 0.4319], ["H", "2i", 0.0353, 0.7069, 0.2676], ["H", "2i", 0.0441, 0.2575, 0.9837], ["H", "2i", 0.1505, 0.5332, 0.6621], ["H", "2i", 0.1097, 0.0335, 0.8459], ["H", "2i", 0.1105, 0.3303, 0.5321], ["H", "2i", 0.205, 0.4843, 0.8429], ["H", "2i", 0.2099, 0.3377, 0.0835], ["H", "2i", 0.253, 0.1136, 0.074], ["H", "2i", 0.3066, 0.8876, 0.9391], ["H", "2i", 0.3029, 0.0441, 0.6013], ["H", "2i", 0.3391, 0.867, 0.5131], ["H", "2i", 0.3651, 0.5823, 0.9338], ["H", "2i", 0.3899, 0.9025, 0.7878], ["H", "2i", 0.4447, 0.5863, 0.7818], ["H", "2i", 0.4272, 0.8234, 0.1183], ["H", "2i", 0.4831, 0.3024, 0.638], ["In", "2i", 0.2989, 0.7958, 0.2602], ["C", "2i", -0.0356, 0.3412, 0.3565], ["C", "2i", 0.1002, 0.7643, 0.8378], ["C", "2i", 0.1162, 0.2356, 0.0706], ["C", "2i", 0.0921, 0.2762, 0.4517], ["C", "2i", 0.1515, 0.066, 0.3263], ["C", "2i", 0.2327, 0.9065, 0.8528], ["C", "2i", 0.2893, 0.5932, 0.8482], ["C", "2i", 0.3632, -0.0025, 0.5149]], "relaxed_in": "r²SCAN+rVV10", "before_relaxation": {"source": "a measured one from the Crystallography Open Database", "space_group": "P-1", "cell": {"a": 5.611, "b": 8.253, "c": 11.677, "alpha": 85.46, "beta": 85.41, "gamma": 76.26}, "sites": [["N", "2i", 0.0201, 0.2149, 0.2767], ["N", "2i", 0.2186, 0.1137, 0.4261], ["H", "2i", 0.022, 0.72, 0.281], ["H", "2i", 0.043, 0.2431, 0.9926], ["H", "2i", 0.0671, 0.54, 0.6715], ["H", "2i", 0.1165, 0.008, 0.8417], ["H", "2i", 0.1605, 0.3426, 0.5009], ["H", "2i", 0.188, 0.5045, 0.8423], ["H", "2i", 0.1963, 0.3197, 0.0753], ["H", "2i", 0.2307, 0.1215, 0.0755], ["H", "2i", 0.3062, 0.8821, 0.9215], ["H", "2i", 0.3098, 0.0434, 0.5898], ["H", "2i", 0.3362, 0.8889, 0.511], ["H", "2i", 0.3508, 0.58, 0.9209], ["H", "2i", 0.3596, 0.8915, 0.7847], ["H", "2i", 0.4018, 0.5878, 0.784], ["H", "2i", 0.402, 0.822, 0.1269], ["H", "2i", 0.495, 0.302, 0.644], ["In", "2i", 0.2801, 0.801, 0.2666], ["C", "2i", 0.0116, 0.3462, 0.3448], ["C", "2i", 0.0922, 0.7625, 0.8378], ["C", "2i", 0.1126, 0.2297, 0.0681], ["C", "2i", 0.1354, 0.2826, 0.4385], ["C", "2i", 0.1523, 0.0697, 0.326], ["C", "2i", 0.231, 0.8981, 0.8473], ["C", "2i", 0.2744, 0.5937, 0.8471], ["C", "2i", 0.3636, 0.0028, 0.5122]]}}, "values": {"formation_energy_eV_per_atom": -0.033, "energy_above_hull_meV_per_atom": 194, "cohesive_energy_eV_per_atom": 4.15, "band_gap_eV": 4.26, "gap_is_direct": true, "least_direct_gap_eV": 4.26, "density_g_per_cm3": 1.72, "volume_Å3_per_atom": 9.14, "magnetic_order": "none", "covalent_groups_of_non_metals_per_formula_unit": {"C16H26N4": 1}, "dimensions_of_bonding": 0, "is_polar": false, "nearest_neighbours_Å": {"H–C": 1.08, "N–C": 1.36, "H–In": 1.74}, "neighbours": {"N1 and N2": "3 C at 1.36 to 1.50 Å", "H1, H15 and H16": "1 In at 1.74 to 1.76 Å", "H2, H3, H4, H5, H6, H7, H8, H9, H10, H11, H12, H13 and H14": "1 C at 1.08 to 1.09 Å", "In": "3 H (1 at 1.74, 1 at 1.75 and 1 at 1.76 Å) and 1 C at 2.31 Å [InH₃C tetrahedron, angles 103 to 115°]", "C1 and C4": "1 H at 1.08 Å, 1 C at 1.35 Å and 1 N at 1.38 Å (C–C–N 106 to 107°)", "C2": "1 N at 1.50 Å and 3 C (2 at 1.52 and 1 at 1.53 Å)", "C3, C6 and C7": "3 H at 1.09 Å and 1 C at 1.52 to 1.53 Å", "C5": "2 N at 1.36 Å (104° apart) and 1 In at 2.31 Å", "C8": "2 H at 1.09 Å (110° apart), 1 N at 1.46 Å and 1 C at 1.53 Å (N–C–C 111°)"}, "lowest_mixture_of_other_formulas": [{"formula": "CH4", "space_group": "I-43m", "share_of_atoms": 0.463, "formation_energy_eV_per_atom": -0.258, "structure_is_from": "the Materials Project"}, {"formula": "NH3", "space_group": "P2_13", "share_of_atoms": 0.296, "formation_energy_eV_per_atom": -0.365, "structure_is_from": "the Materials Project"}, {"formula": "C", "share_of_atoms": 0.204}, {"formula": "In", "share_of_atoms": 0.037}], "energy_above_that_mixture_meV_per_atom": 194}, "measured": ["Measured at 150 K: a = 5.611 Å, b = 8.253 Å, c = 11.677 Å, α = 85.46°, β = 85.41° and γ = 76.26° (Baker et al., Journal of the Chemical Society, Dalton Transactions, 2002; COD 7011490). The relaxed volume is 5.5% smaller. In the measured cell, the relaxed fractional coordinates put every atom but H within 0.30 Å of its measured place, and every H within 0.47 Å. A measured place of H is often rough, above all where it was found with X-rays, which hardly see H and put it too near the atom that it is bonded to."], "notes_on_the_results": {"notes": ["Its volume ends 6% smaller than in the measured structure from which it began. The calculation leaves out thermal and zero-point expansion.", "The strongest bonds, judged by their lengths, form separate In₂C₁₆N₄H₃₂ groups, and the shortest contact between those is H–H at 2.20 Å. Between atoms other than H it is C–C at 3.36 Å.", "The formation energy is relative to N₂ molecules, H₂ molecules, fcc In and graphite.", "No moments survive from a start with parallel spins.", "The band gap is direct, at Γ. The valence bands are as high at the zone-boundary point k = (0, 0, 0.5), to within 0.01 eV. Here k is in the reciprocal axes of the conventional cell."]}, "run_times": {"relaxation_and_ground_state": ["The learned potential PET-MAD, first guess at the structure, which DFT may not use (54 atoms): 36 s on 4 vCPUs (AMD EPYC).", "r²SCAN+rVV10 single point, 2 runs (54 atoms, 24 k-points, spin-polarised): 13 to 17 s each on 16 vCPUs (AMD EPYC).", "r²SCAN+rVV10 relaxation, 7 runs (54 atoms): from 8 s (24 k-points, 2 steps) to 30 s (24 k-points, 15 steps) on 16 vCPUs (AMD EPYC), summing to 2.3 min.", "r²SCAN+rVV10 single point with band energies, 2 runs (54 atoms, 24 k-points): 14 s (bands at 29 k-points) and 20 s (bands at 109 k-points) on 16 vCPUs (AMD EPYC).", "Together these used 56 vCPU-minutes."]}}